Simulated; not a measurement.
{"formula": "Ni5Rh4Zn", "space_group": "C2/m", "property": "electric field gradients and quadrupole couplings", "method": {"name": "r²SCAN", "program": "our DFT code", "known_error": "In our tests on 74 crystals, none a known magnet or with a U, 83 quadrupole couplings lay typically 10% from the measured ones, but small ones can be far off, and in four salts with nearly degenerate d orbitals Fe's Mössbauer splittings were mostly 1.6 to 3 times too large."}, "notes": ["The gradients are for atoms at rest. Vzz is the tensor's principal value of largest size. A coupling is the size of eQVzz/h, for the isotope's tabulated quadrupole moment Q (Stone, IAEA, INDC(NDS)-0833, 2021). A site's number counts its element's sites in the structure's order.", "The gradients are those of the magnetic state, whose order, uneven filling of the orbitals or slight distortion can give a site a gradient or an asymmetry that the structure's symmetry forbids. Where it makes a site's atoms differ, the largest is given. An NQR line leaves out the hyperfine field of that order, which would split it.", "The remaining notes are on the crystal's structure and ground state.", "r²SCAN can give a metal moments that are too large, or that the real one lacks, and can choose the wrong order."], "caution": "Some of these results are doubtful; see the notes after them.", "values": {"sites": {"Ni1": {"Vzz_1e21_V_per_m2": -2.29, "asymmetry": 0.64, "isotope": "61Ni", "quadrupole_coupling_size_MHz": 8.98, "highest_NQR_line_MHz": 4.78}, "Ni2": {"Vzz_1e21_V_per_m2": -2.41, "asymmetry": 0.21, "isotope": "61Ni", "quadrupole_coupling_size_MHz": 9.43, "highest_NQR_line_MHz": 4.75}, "Ni3": {"Vzz_1e21_V_per_m2": -1.16, "asymmetry": 0.75, "isotope": "61Ni", "quadrupole_coupling_size_MHz": 4.55, "highest_NQR_line_MHz": 2.48}, "Rh1": {"Vzz_1e21_V_per_m2": -1.39, "asymmetry": 0.9}, "Rh2": {"Vzz_1e21_V_per_m2": -1.29, "asymmetry": 0.49}, "Zn": {"Vzz_1e21_V_per_m2": 1.83, "asymmetry": 0.82, "Vzz_axis": "at 64° to its shortest bond (to Rh)", "isotope": "67Zn", "quadrupole_coupling_size_MHz": 5.39, "highest_NQR_line_MHz": 1.47}}}, "structure": {"cell": {"a": 13.197, "b": 3.677, "c": 5.193, "beta": 102.77}, "sites": [["Ni", "2a", 0, 0, 0], ["Ni", "4i", 0.1975, 0, 0.0965], ["Ni", "4i", 0.3995, 0, 0.7067], ["Rh", "4i", 0.2012, 0, 0.6019], ["Rh", "4i", 0.4017, 0, 0.1906], ["Zn", "2c", 0, 0, 0.5]], "relaxed_in": "r²SCAN", "starting_structure": "a calculated one from the Alexandria database"}, "ground_state": {"method": "r²SCAN", "program": "our DFT code", "energy_above_hull_meV_per_atom": 64, "magnetic_order": "ferromagnetic"}, "notes_on_the_results": {"notes": ["The gradient at Ni1, Ni2 and Ni3 is less sure than the known error says. In our repeats of gradients over 0.3 × 10²¹ V/m² that passed our other checks, our DFT code's and VASP's sizes differed by over a quarter at 17 of 48 sites of Ni and 12 of 44 of Ir, against 4% of all others.", "At Ni1, Ni2, Ni3, Rh1 and Rh2, a coarser mesh of k-points may change the gradient by up to a quarter, or by 0.04 × 10²¹ V/m² where it is small.", "Where the asymmetry is near 1, Vzz's sign and axis say little.", "The remaining notes are on the crystal's structure and ground state.", "The ground state leaves out spin–orbit coupling, which is strong on Rh, and can change or remove the moments, and with them the order and any gap."]}, "run_times": {"this_property": ["Our DFT code, r²SCAN single point with electric field gradients, 2 runs (10 atoms, spin-polarised): 3.6 min (1,600 k-points) and 7.7 min (3,600 k-points) on 16 vCPUs (Intel Xeon)."]}}